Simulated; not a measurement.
{"series": "Single impacts of Ar at 50 eV on amorphous SiO₂, at 75° from the normal, aimed at point 1 of an evenly scattered sequence", "what_changes": "the surface's ending or coverage, and with it the atoms at the aim", "about": "These values are gathered from the members' own records, and the series may have further members that aren't given here. A pair of members is compared in the methods that have both. The methods disagree on it if two put it in opposite orders, each by more than any stated margin, and it's otherwise too close to tell if one is within that margin. Signs are counted likewise. A percentage is null where the mean size is within the margin. Agreement between methods doesn't show that they're right.", "quantities": [{"quantity": "the projectile's greatest depth beneath the top layer of Si atoms, in Å", "methods_and_checks": ["Each value is from one trajectory of a neutral atom into a slab at rest, by Born–Oppenheimer dynamics in VASP in the functional that is named. It hasn't been checked against measurements. That layer's height is the one above which the slab at rest has about one such atom per 30 Å²."], "members": [{"member": "a rearranged form of amorphous SiO₂ with F", "note": "Its highest Si, which is bonded to 3 O and 1 F, lies 1.1 Å above that layer, and its highest atom of any kind 2.3 Å. The run in r²SCAN was stopped early, at 299 fs. Its own record lists a doubt.", "r²SCAN": -1.55}, {"member": "amorphous SiO₂ with 1.4 free OH per nm²", "note": "Its highest Si, which is bonded to 4 O, lies 0.7 Å above that layer, and its highest atom of any kind 1.8 Å. Its own record lists a doubt.", "r²SCAN": -1.27}]}, {"quantity": "the greatest kinetic energy of any of the slab's atoms, in eV", "methods_and_checks": ["Each value is from one trajectory of a neutral atom into a slab at rest, by Born–Oppenheimer dynamics in VASP in the functional that is named. It hasn't been checked against measurements."], "members": [{"member": "a rearranged form of amorphous SiO₂ with F", "note": "The run in r²SCAN was stopped early, at 299 fs. Its own record lists a doubt.", "r²SCAN": 27.54}, {"member": "amorphous SiO₂ with 1.4 free OH per nm²", "note": "Its own record lists a doubt.", "r²SCAN": 8.13}]}, {"quantity": "the potential energy at the step with the greatest force on the projectile, in eV", "methods_and_checks": ["Single points in VASP on structures from one r²SCAN trajectory for each member, counted from the slab at rest and the projectile far away. All the methods share those structures, and what an impact leaves is partly chance, so their agreement doesn't make a jump between members a trend. No such energy has been checked against a measurement."], "members": [{"member": "a rearranged form of amorphous SiO₂ with F", "note": "The run in r²SCAN was stopped early, at 299 fs. Its own record lists a doubt.", "r²SCAN": 16.56, "r²SCAN+rVV10": 16.46, "PBEsol": 15.9, "RPBE": 16.8}, {"member": "amorphous SiO₂ with 1.4 free OH per nm²", "note": "Its own record lists a doubt.", "r²SCAN": 19.0, "r²SCAN+rVV10": 18.86, "PBEsol": 18.41, "RPBE": 19.88}], "agreement": {"margin": 0.2, "all methods": {"on_each_member's_sign": {"agree": 2, "disagree": 0}, "on_each_pair's_order": {"agree": 1, "disagree": 0}}, "r²SCAN+rVV10 against r²SCAN": {"on_each_member's_sign": {"agree": 2, "disagree": 0}, "on_each_pair's_order": {"agree": 1, "disagree": 0}, "mean_difference": -0.12, "mean_absolute_difference_as_percent_of_the_mean_size": 0.7, "mean_absolute_difference_in_changes_between_members_as_percent_of_their_mean_size": 1.6}, "PBEsol against r²SCAN": {"on_each_member's_sign": {"agree": 2, "disagree": 0}, "on_each_pair's_order": {"agree": 1, "disagree": 0}, "mean_difference": -0.625, "mean_absolute_difference_as_percent_of_the_mean_size": 3.5, "mean_absolute_difference_in_changes_between_members_as_percent_of_their_mean_size": 2.9}, "RPBE against r²SCAN": {"on_each_member's_sign": {"agree": 2, "disagree": 0}, "on_each_pair's_order": {"agree": 1, "disagree": 0}, "mean_difference": 0.56, "mean_absolute_difference_as_percent_of_the_mean_size": 3.1, "mean_absolute_difference_in_changes_between_members_as_percent_of_their_mean_size": 26.2}}}]}